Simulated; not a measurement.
{"property": "core-level binding energies and their shifts (XPS)", "surface": "bare Si(100), with buckled dimers (p(2×2))", "species": "BF3 (boron trifluoride), after a reaction on the surface. It is split into BF2 (bonded to the surface's Si) and F (bonded to the surface's Si). Within the adsorbate 1 B–F bond opened.", "structure_from": "r²SCAN+rVV10 in our DFT code relaxed it, after a search with a learned potential. That search was for the whole adsorbate and met this product on the way, so other products may lie lower, and the barrier to it wasn't calculated. In that functional it lies at -1.66 eV from the clean slab and the free adsorbate.", "series": ["Core levels of the products of the adsorption of compounds of B on bare Si(100), with buckled dimers (p(2×2)), changing the ligands", "Core levels of the products of the adsorption of the compounds MF3 on bare Si(100), with buckled dimers (p(2×2)), changing the central atom M", "Core levels of the products of the adsorption of BF3 on Si(100), changing how the surface is ended"], "slab": "The slab was cut from the bulk crystal, with 7 atomic layers and an H-capped back. The lowest 2 layers and their H are held. Here its cell has 56 Si, 16 H, B and 3 F in all, on 1.18 nm², which makes 0.85 of the added species per nm². The p(2×2) buckling stands in for the real face's closely related c(4×2).", "definition": "A binding energy is the energy that takes one electron out of that atom's core shell, with the other electrons relaxed and the nuclei held, as in the main line of an X-ray photoelectron spectrum (XPS). It counts from the clean face's vacuum level, with the substrate's own lines held where they are on the clean face, as spectra are aligned in practice. A measured spectrum counts from the sample's Fermi level, and so lies several eV lower, so it's the distances between the lines here, the substrate's included, that compare with one. A shift is this line less the other, so that a positive one is a higher binding energy. Its initial-state part is the change in the depth of the shell's Kohn–Sham level without a hole, and its final-state part is the rest, which is negative where the hole is better screened. Satellites, multiplets and vibrations are left out.", "method": "Plane-wave PAW DFT in VASP 6.6.1, in r²SCAN, HSE06 and PBEsol, all on that one structure, with a cutoff of 450 eV, real-space projectors, Gaussian smearing of 0.05 eV, a shifted 2×2 mesh, and the Coulomb kernel cut off across the vacuum. The PAW files are Si_GW, H, B and F. Each energy is the difference of two self-consistent total energies, with and without the hole (ΔSCF). The hole is spherical and has no spin, and the rest of the core is frozen. The runs have no spin. The electron leaves the slab. Our own classical correction turns the thin slab, with a hole in every cell, into a thick solid with one hole. It treats the hole as a charge in a layered dielectric (after Komsa and Pasquarello, Phys. Rev. Lett. 110, 095505, 2013), whose permittivity is the slab's own answer to a field in r²SCAN. With a hole the bands' fillings are held, with few or no empty bands, so VASP's warnings of too few bands and of their order are expected. The energy is minimised until a step gains under 3 meV, or for at most 16 steps (twice, if those still gain over 30), in PBEsol from the ground state's orbitals, and then in each other functional from the last one's. That aims at the state which grows out of the ground state, though where the hole pulls an empty level down, electrons can drift into it. HSE06 took one point of that mesh, plus r²SCAN's change from there to the whole mesh. Charges are Bader's, from critic2, and count the hole's own. They're only a rough guide to a shift, since a hole makes its atom's basin swell, and the border between two atoms of one element moves easily. So a species' gain of Bader electrons overstates what the hole draws from the slab, most of all where its atom is bonded to the surface. A bond here is a distance within about 0.4 Å of the sum of two covalent radii.", "scale": "The calculation gives only differences, so each functional is made to match one measured line of each element, which no shift depends on: B 1s at 199.98 eV in BCl3 gas (as given by Beach, 1985); F 1s at 694.31 eV in HF gas (as given by Beach, 1985); Si 2p3/2 at 107.1 eV in SiH4 gas (our estimate from the 107.3 eV that Ozaki et al., 2016 give for Si 2p, which we take for the doublet's centre).", "known_errors": "Our lab check was on bare and ended faces of Si, Ge, diamond and SiC, small organic molecules on Si and Ge, and bare III–V faces. r²SCAN missed 31 measured shifts between two lines of one element in one sample by 0.12 eV on average, or 25% of their mean size (HSE06 by 0.12 eV and PBEsol by 0.14 eV), and by 0.6 at most, and had the right sign in 24 of the 25 of 0.2 eV or more. It missed 6 distances between lines of unlike elements by 0.17 eV on average, or 0.06% (HSE06 by 0.16 eV and PBEsol by 0.24 eV), and by 0.3 at most. In a change of those from one species or surface to another it missed by 0.23 eV, or 25% of the changes' mean size. That met our own marks. It had no case like this one, with such a species on this sort of substrate, so these values' errors may be larger. On the molecules by which we chose the PAW files, r²SCAN's shifts differed on average from those of all-electron PySCF, whose whole core relaxes, by 0.10 eV for B (3%; 5 molecules; 0.12 eV in the final-state part alone), 0.03 eV for F (3%; 8 molecules; 0.01 eV in the final-state part alone) and 0.18 eV for Si (7%; 6 molecules; 0.11 eV in the final-state part alone). In tests on a few insulators and semiconductors, a line moved by 0.03 eV on average and 0.16 at most with the holes twice as far apart, at the same coverage (21 holes, in PBEsol); by 0.03 eV on average and 0.10 at most with a thicker slab (9 holes, in PBEsol); by 0.01 eV on average and 0.08 at most with a finer k-mesh (15 holes, in PBEsol); by 0.03 eV on average and 0.13 at most with a cutoff of 600 eV and exact projectors (9 holes, in r²SCAN). No shift of a surface species from a free molecule was checked against measurements, and such a one also has the error of the face's vacuum level. The lines are for this coverage, and include the field of the species in the other cells. In three PBEsol tests outside metals, a quarter of the coverage moved a line by 0.14 to 0.37 eV, or 14 to 27% of the species' change to the vacuum level. A line also depends on its structure: bonds 0.02 Å shorter moved one molecule's Hf 4f by 0.22 eV.", "substrate": {"about": "Its own lines are of a hole on one atom near the clean slab's middle, which is only 4 Å under its outermost atoms, moved by their initial-state shifts to the mean of that element's atoms there.", "binding_energy_eV": {"Si 2p3/2": {"r²SCAN": 104.24, "HSE06": 104.29, "PBEsol": 104.34}}, "standard_deviation_of_those_atoms'_levels_in_r²SCAN_eV": {"Si": 0.17}, "electronic_permittivity_in_the_slab's_middle_in_r²SCAN": 12.4, "change_of_the_vacuum_level_from_the_clean_face's_in_r²SCAN_eV": 0.3}, "lines": [{"line": "B 1s", "atom": "B1", "which_is": "B in BF2, bonded to 2 F, and to Si of the surface", "atoms_like_it_with_itself": 1, "bond_lengths_ang": {"F": [1.32, 1.32], "surface Si": [2.03]}, "height_over_the_clean_face's_outermost_heavy_atom_ang": 1.6, "doubt": "Its energy was slow to settle, probably as electrons drifted into a level that the hole pulls down. So every functional's value may include some or all of that transfer, and a measured line may be split, or lie higher. ", "binding_energy_eV": {"r²SCAN": 197.39, "HSE06": 197.43, "PBEsol": 197.43}, "shifts": [{"from": "free BF3's B bonded to 3 F", "eV": {"r²SCAN": -5.52, "HSE06": -5.43, "PBEsol": -5.32}, "initial-state_part_in_r²SCAN_eV": -1.37, "final-state_part_in_r²SCAN_eV": -4.15}], "in_r²SCAN": {"bader_charge_without_and_with_the_hole_e": [1.13, 0.93], "species'_gain_of_bader_electrons_with_the_hole": 0.72, "correction_for_the_hole's_images_already_included_eV": 2.47}}, {"line": "F 1s", "atom": "F2", "which_is": "F, bonded to Si of the surface", "atoms_like_it_with_itself": 1, "bond_lengths_ang": {"surface Si": [1.61]}, "height_over_the_clean_face's_outermost_heavy_atom_ang": 1.2, "binding_energy_eV": {"r²SCAN": 690.62, "HSE06": 690.51, "PBEsol": 690.53}, "shifts": [{"from": "free BF3's F bonded to B", "eV": {"r²SCAN": -4.19, "HSE06": -4.3, "PBEsol": -4.26}, "initial-state_part_in_r²SCAN_eV": -0.9, "final-state_part_in_r²SCAN_eV": -3.29}], "in_r²SCAN": {"bader_charge_without_and_with_the_hole_e": [-0.86, -0.06], "species'_gain_of_bader_electrons_with_the_hole": 0.16, "correction_for_the_hole's_images_already_included_eV": 2.53}}, {"line": "F 1s", "atom": "F3", "which_is": "F in BF2, bonded to B", "atoms_like_it_with_itself": 2, "bond_lengths_ang": {"B": [1.32]}, "height_over_the_clean_face's_outermost_heavy_atom_ang": 2.6, "binding_energy_eV": {"r²SCAN": 691.91, "HSE06": 691.85, "PBEsol": 691.84}, "shifts": [{"from": "free BF3's F bonded to B", "eV": {"r²SCAN": -2.9, "HSE06": -2.96, "PBEsol": -2.95}, "initial-state_part_in_r²SCAN_eV": -0.36, "final-state_part_in_r²SCAN_eV": -2.54}], "in_r²SCAN": {"bader_charge_without_and_with_the_hole_e": [-0.83, -0.02], "species'_gain_of_bader_electrons_with_the_hole": 0.4, "correction_for_the_hole's_images_already_included_eV": 2.85}}, {"line": "Si 2p3/2", "atom": "Si4", "which_is": "surface Si bonded to 3 Si, and to F of the species", "atoms_like_it_with_itself": 1, "bond_lengths_ang": {"Si": [2.36, 2.36, 2.4], "species F": [1.61]}, "height_over_the_clean_face's_outermost_heavy_atom_ang": -0.3, "binding_energy_eV": {"r²SCAN": 105.55, "HSE06": 105.62, "PBEsol": 105.51}, "shifts": [{"from": "the substrate's own line", "eV": {"r²SCAN": 1.3, "HSE06": 1.32, "PBEsol": 1.17}, "initial-state_part_in_r²SCAN_eV": 0.92, "final-state_part_in_r²SCAN_eV": 0.38}], "in_r²SCAN": {"bader_charge_without_and_with_the_hole_e": [0.84, -0.23], "correction_for_the_hole's_images_already_included_eV": 2.29}}, {"line": "Si 2p3/2", "atom": "Si5", "which_is": "surface Si bonded to 3 Si, and to B of the species", "atoms_like_it_with_itself": 1, "bond_lengths_ang": {"Si": [2.36, 2.37, 2.4], "species B": [2.03]}, "height_over_the_clean_face's_outermost_heavy_atom_ang": -0.3, "binding_energy_eV": {"r²SCAN": 104.14, "HSE06": 104.21, "PBEsol": 104.25}, "shifts": [{"from": "the substrate's own line", "eV": {"r²SCAN": -0.1, "HSE06": -0.08, "PBEsol": -0.09}, "initial-state_part_in_r²SCAN_eV": -0.33, "final-state_part_in_r²SCAN_eV": 0.23}], "in_r²SCAN": {"bader_charge_without_and_with_the_hole_e": [0.53, -1.17], "correction_for_the_hole's_images_already_included_eV": 2.3}}], "agreement_of_the_functionals": {"shifts_whose_sign_they_agree_on": 4, "shifts_whose_sign_they_disagree_on": 0, "other_shifts_within_0.1_eV_of_zero_in_one_or_more": 1, "their_mean_span": "0.11 eV, or 4% of the shifts' mean size"}, "clean_face's_top_atoms'_binding_energies_in_r²SCAN_eV": ["Si bonded to 3 Si, 0.0 Å deep: 103.74", "Si bonded to 4 Si, 1.5 Å deep: 104.27", "Si bonded to 3 Si, 0.7 Å deep: 104.46"], "structure": {"about": "In Å, with z along the outward normal. The atoms with lines are numbered, and the rest of the species and the slab's nearest atoms follow.", "cell_ang": [[10.872, 0.0, 0.0], [0.0, 10.872, 0.0], [0.0, 0.0, 22.0]], "atoms": ["B1 0.00 0.00 0.00", "F2 -2.64 2.59 -0.41", "F3 0.05 0.91 0.95", "Si4 -2.21 2.17 -1.90", "Si5 -0.53 0.46 -1.91", "F 0.34 -1.23 0.33", "Si -4.05 1.33 -3.13", "Si -1.37 4.00 -3.13", "Si -1.54 -1.30 -3.09", "Si 1.25 1.50 -3.09", "Si -0.06 2.70 -4.62", "Si -2.75 0.00 -4.62"]}, "run_times": ["the ground state of a slab in VASP, in PBEsol and then r²SCAN, with its answer to a field (76 atoms): 530 s on 16 vCPUs (AMD EPYC).", "the ground state of a slab in VASP, in PBEsol and then r²SCAN and then HSE06 (76 atoms): 446 s on 16 vCPUs (AMD EPYC).", "a core hole of a slab in VASP, in PBEsol and then r²SCAN, 5 runs (76 atoms): 156 to 298 s each on 16 vCPUs (AMD EPYC, Intel Xeon).", "a core hole of a slab in VASP, in PBEsol and then r²SCAN and then HSE06, 5 runs (76 atoms): 239 to 524 s each on 16 vCPUs (AMD EPYC, Intel Xeon)."]}